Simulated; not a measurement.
{"formula": "Ag2CuFeF7", "space_group": "C2/c", "property": "surface energy and band edges", "of": {"face": "(1 1 0)", "terminations": ["2 F (out of 3 F), with F at 0.40 Å beneath it as cut", "F (out of 3 F), with 2 F at 1.43 Å beneath it as cut"]}, "method": {"name": "r²SCAN+U (U = 2.5 eV on Fe) on a slab", "program": "dft"}, "notes": ["The cut shares one plane's atoms unevenly between the two sides, and a face that ends in a whole plane can have very different values.", "The cut breaks 8.3 Ag–F (2.31 to 2.61 Å), 4.1 Cu–F (1.90 to 2.25 Å) and 2.1 Fe–F (1.94 Å) bonds per nm², for the two new faces together.", "The slab's two sides differ, so its energy and stress are their means, and any pair of numbers is in the order of the terminations.", "With a U, the d or f electrons at a face may have several states, and no other was sought.", "The slab is bare and stoichiometric. A learned potential (PET-OMat) chose its cut.", "The remaining notes are on the crystal's structure and ground state.", "r²SCAN+U can choose the wrong magnetic order, or give one to a crystal that really has none."], "caution": "Some of these results are doubtful; see the notes after them.", "values": {"mean_surface_energy_J_per_m2": null, "ionisation_energy_eV": null, "electron_affinity_eV": null}, "structure": {"cell": {"a": 12.566, "b": 7.474, "c": 7.552, "beta": 124.05}, "sites": [["Ag", "4a", 0, 0, 0], ["Ag", "4c", 0.25, 0.25, 0], ["Cu", "4d", 0.25, 0.25, 0.5], ["Fe", "4b", 0, 0.5, 0], ["F", "4e", 0, 0.5697, 0.25], ["F", "8f", 0.1156, 0.3073, 0.149], ["F", "8f", 0.1419, 0.3364, 0.5943], ["F", "8f", 0.1577, 0.0316, 0.4231]], "relaxed_in": "r²SCAN+U (U = 2.5 eV on Fe)", "starting_structure": "a guess, made by putting other elements into another crystal's structure, and relaxing or resizing it with learned potentials", "slab": {"atoms": 66, "thickness_A": 18.2, "surface_cell": {"a": 7.31, "b": 7.55, "gamma": 118.8}}}, "ground_state": {"method": "r²SCAN+U", "program": "dft", "energy_above_hull_meV_per_atom": 7, "magnetic_order": "antiferromagnetic"}, "notes_on_the_results": {"notes": ["Those differ slightly, which adds to the error of any difference between the runs, and can by itself fail a check.", "As cut, the slab has an electric field inside, from a polar cut or from charge that passes between its sides, and it wasn't relaxed. Another termination of this face needn't have one. Such a field tilts a slab's levels, and makes its energy depend on its thickness. So its figures are unreliable, and none is given as a value.", "The remaining notes are on the crystal's structure and ground state.", "The crystal's relaxation began in space group Imma with 22 atoms in the primitive cell, and didn't keep that symmetry.", "The crystal has moments on Cu, which has no U, and in our tests on such compounds the gap in r²SCAN+U was typically a third of HSE06's."], "on_the_method": {"known_error": "None applies, since it gives no value."}}, "run_times": {"this_property": ["The learned potential PET-OMat, first guess at the structure, which DFT may not use (22 atoms): 13 s on 4 vCPUs (AMD EPYC).", "The learned potential PET-OMat, screening and relaxations of candidate slabs, 4 runs (at most 96 atoms): from 2.6 min (1 face) to 10 min (12 faces) on 16 vCPUs, summing to 19 min.", "r²SCAN+U single point, 34 runs (spin-polarised): from 8 s (22 atoms, 36 k-points) to 21 min (66 atoms, 64 k-points, cell with vacuum) on 16 vCPUs, summing to 2.6 h.", "r²SCAN+U relaxation in a fixed cell, 8 runs (spin-polarised, cell with vacuum): from 66 s (44 atoms, 9 k-points, 8 steps) to 22 min (132 atoms, 8 k-points, 9 steps) on 16 vCPUs, summing to 54 min.", "r²SCAN+U single point with band energies, 5 runs (spin-polarised): from 16 s (22 atoms, 3×3×3 k-mesh, bands at 1 k-point) to 40 min (132 atoms, 12 k-points, bands at 17 k-points, cell with vacuum) on 16 vCPUs (Intel Xeon), summing to 87 min.", "HSE06 single point with band energies (22 atoms, 3×3×3 k-mesh, bands at 6 k-points, spin-polarised): 2.3 min on 16 vCPUs (Intel Xeon).", "HSE06 single point, 3 runs (spin-polarised, cell with vacuum): from 12 min (44 atoms, 9 k-points) to 32 min (88 atoms, 6 k-points) on 16 vCPUs, summing to 59 min.", "HSE06 single point (44 atoms, 4 k-points, spin-polarised, cell with vacuum): 30 min on 16 vCPUs (AMD EPYC).", "Together these used 108 vCPU-hours.", "These runs were for 7 cuts of its faces together."]}}